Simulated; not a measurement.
{"material": "amorphous SiO₂/largely crystalline HfO₂ with an oxide layer of 50% Ce and 50% Sr", "family": "dipole layers between amorphous silica and largely crystalline hafnia", "design": {"dopant": "Sr", "codopant": "Ce", "share": 50}, "added_cations_1e14_per_cm2": {"Ce": 3.63, "Sr": 3.63}, "method": "Learned potentials made this structure. NEP89 quenched the two films, and PET-MAD relaxed them, and then, with every mass set to 25 u, melted the middle of the stack at 5000 K, held it at 3200 K for 4.5 ps, cooled it to 1400 K in 9 ps and then to 100 K, and relaxed it. r²SCAN at 500 eV (PAW, Γ point, dipole correction) then relaxed it for up to 12 steps, towards 0.12 eV/Å. Atoms tagged 0 stayed where the potentials put them, and those tagged 2 moved as one body. The undoped stacks' and crystalline oxides' values were calculated beforehand in the DFT code, with the same PAW files. A threshold shift is the vacuum step of a blank, which is the same stack with a layer of HfO₂, less this stack's.", "check_against_measurements": "This method missed its check: for six elements, differences between mean shifts were 0.32 V off, where 0.25 was allowed and predicting no change gives 0.44. That supports a large change's direction, and not its size. The other quantities are unchecked. No measured shift was compared for Ce. Measured with Sr alone, in other stacks: the most negative of five caps of unknown dose (Kirsch et al., Applied Physics Letters, 2008), whose shifts were 0.25 to 0.6 V in size (Sivasubramani et al., VLSI Symposium 2007).", "limits": "There is no silicon channel, gate metal or fixed charge, and the layer was put at the interface by hand. The potentials have no explicit long-range electrostatics. PET-MAD's energies favour large dipoles more than r²SCAN's do, so it probably exaggerates differences between layers. The slab's free faces can set its gap. The melt's height is fixed by an assumed volume for each oxide, which the added thickness mostly repeats.", "note": "This is one small glass. Its step scatters from glass to glass by 0.6 to 1.2 V, depending on the layer, so only the mean of many is a prediction. A state's shares are as the DFT code divides it among the atoms, and another division would give other shares.", "zero_of_the_shifts": "The blank only adds HfO₂ to HfO₂, which should shift nothing, yet its vacuum step lies 0.26 ± 0.05 V from that of the stack with no layer, for an unknown cause. So the zero of these shifts is unsure by about that much, and those from the blank were mostly more negative than the measured ones.", "threshold_shift_of_all_cells_V": {"mean": -0.709, "standard_error": 0.071, "cells": 123, "mean_from_the_stack_with_no_layer": -0.44}, "r2SCAN": {"vacuum_step_hafnia_less_silica_eV": -0.269, "slab_gap_eV": 0.629, "highest_filled_state_shares": {"Si": 0.01, "O": 0.94, "Hf": 0.03, "Sr": 0.0, "Ce": 0.02}, "lowest_empty_state_shares": {"Si": 0.0, "O": 0.03, "Hf": 0.0, "Sr": 0.0, "Ce": 0.97}, "threshold_shift_V": -1.135, "largest_force_left_eV_per_angstrom": 0.453, "dopants": {"Ce": {"effective_coordination_number": 3.93, "oxygen_bond_angstrom": 2.145, "share_of_its_oxygens_on_Si": 0.39, "share_of_its_oxygens_on_Hf": 0.5}, "Sr": {"effective_coordination_number": 5.25, "oxygen_bond_angstrom": 2.545, "share_of_its_oxygens_on_Si": 0.42, "share_of_its_oxygens_on_Hf": 0.63}}, "Si_O_Si_bridges": 42, "oxygens_on_one_Si": 13, "O_O_bonds": 0}, "structure_from_the_learned_potentials": {"cell_angstrom": [10.5, 10.5, 29.0], "elements": "Si O Si O O Si Si O Si O O O O Si O Si O O O O Si O Si O O Si Si Si O O O O Si O O Si O O O Si O O O Si O Si O O O O O O O Si Si O O O O O O O Si Si Si O Si O O Si O O O Hf O O O Hf Hf O Hf O O O O O O O O O O Hf O O O Hf O O O Hf O O O O O Hf O O O Hf O Hf O Hf Hf O Hf O O O O O Hf Hf O Hf Hf O O O Hf O Hf Hf O O Hf O O O Hf O Hf Hf O O Sr O O Ce Sr Sr Ce O O O Sr O O Ce O O O Ce", "tags": "00001100011011111111101000011110101011010100110101001100111000000000110012211121221212212221111111212211222122122122121112221111221221122122211111111111111111111111", "positions_angstrom": [[4.75, 7.036, 8.477], [2.42, 5.132, 5.731], [0.911, 1.338, 5.996], [9.968, 1.146, 5.227], [2.237, 8.049, 11.95], [7.257, 5.552, 9.102], [4.015, 5.354, 6.108], [6.361, 6.863, 8.687], [9.177, 10.267, 5.66], [8.288, 6.248, 10.148], [8.866, 1.294, 11.894], [8.077, 5.046, 7.829], [2.375, 3.429, 13.216], [3.922, 0.839, 10.532], [6.423, 4.368, 9.78], [1.788, 9.253, 11.028], [2.219, 4.202, 10.529], [2.036, 0.398, 15.621], [4.357, 1.071, 8.997], [1.874, 8.841, 9.444], [1.329, 4.692, 9.252], [4.184, 5.686, 7.717], [5.38, 9.673, 12.469], [8.884, 2.545, 7.941], [4.571, 6.675, 5.32], [6.017, 2.934, 6.083], [1.333, 4.062, 6.324], [7.319, 0.839, 11.454], [9.974, 8.033, 9.312], [4.551, 10.441, 15.772], [3.667, 2.232, 11.344], [9.097, 10.41, 7.3], [9.373, 5.239, 10.986], [2.568, 8.235, 5.339], [6.579, 0.22, 12.863], [8.727, 3.839, 6.968], [2.534, 0.151, 10.83], [7.036, 0.908, 9.598], [7.56, 3.459, 5.879], [5.827, 10.064, 16.678], [10.188, 4.301, 6.331], [6.49, 2.33, 11.626], [1.618, 2.688, 5.49], [0.97, 7.788, 8.692], [1.494, 6.268, 8.877], [10.282, 0.902, 11.243], [4.386, 8.223, 7.416], [9.212, 1.671, 19.225], [6.209, 0.022, 7.335], [9.876, 0.632, 9.664], [0.701, 8.116, 7.158], [10.209, 9.089, 5.139], [10.274, 4.515, 9.765], [2.221, 3.012, 11.695], [6.171, 10.5, 5.705], [0.667, 1.459, 7.595], [4.029, 9.932, 13.285], [6.943, 2.738, 18.078], [4.179, 7.113, 9.959], [5.818, 1.536, 5.244], [7.659, 10.104, 5.13], [1.819, 3.884, 7.846], [4.148, 8.184, 5.794], [5.887, 1.155, 8.445], [1.2, 8.951, 5.853], [4.926, 4.071, 5.691], [9.696, 1.158, 8.185], [5.078, 9.391, 5.204], [5.547, 4.707, 12.214], [6.669, 3.93, 11.361], [1.77, 10.483, 5.865], [5.759, 2.565, 7.654], [5.128, 10.452, 18.174], [4.334, 2.632, 23.446], [0.333, 9.636, 21.858], [6.616, 4.438, 20.161], [3.994, 2.9, 18.979], [5.995, 9.555, 19.733], [7.0, 7.882, 22.343], [6.726, 5.944, 17.937], [4.336, 6.131, 23.445], [3.19, 0.883, 23.868], [9.477, 4.373, 19.749], [5.633, 7.881, 23.816], [5.721, 8.115, 12.276], [0.336, 6.134, 21.858], [5.584, 9.635, 21.86], [4.083, 5.803, 18.548], [0.381, 4.382, 23.813], [8.11, 2.632, 22.054], [8.112, 6.133, 22.053], [0.375, 9.835, 16.135], [6.937, 7.765, 20.234], [9.868, 10.088, 17.906], [1.553, 4.4, 20.202], [5.7, 6.281, 19.673], [9.642, 7.953, 19.605], [1.703, 9.305, 18.02], [8.44, 4.383, 23.866], [0.069, 6.143, 19.623], [5.581, 2.634, 21.859], [3.192, 7.883, 23.867], [10.197, 5.989, 12.074], [1.612, 7.905, 20.211], [0.33, 2.631, 21.855], [9.585, 2.631, 23.442], [3.189, 4.383, 23.87], [7.028, 0.571, 16.307], [5.631, 4.382, 23.815], [9.588, 9.632, 23.446], [6.545, 0.916, 20.325], [9.585, 6.131, 23.443], [0.384, 0.884, 23.815], [8.196, 4.424, 18.168], [1.749, 4.383, 22.342], [2.862, 9.634, 22.056], [2.849, 7.655, 18.493], [5.584, 6.132, 21.858], [3.043, 4.371, 16.372], [9.362, 8.429, 15.767], [5.629, 4.561, 15.137], [8.442, 0.884, 23.87], [4.336, 9.633, 23.444], [6.999, 0.883, 22.344], [1.367, 0.861, 20.161], [0.373, 9.562, 19.612], [8.578, 1.336, 17.299], [7.862, 9.651, 11.084], [2.859, 2.634, 22.057], [2.863, 6.132, 22.056], [5.8, 2.629, 19.652], [5.632, 0.884, 23.817], [1.748, 0.882, 22.341], [3.203, 9.114, 14.931], [0.348, 9.894, 11.653], [8.111, 9.633, 22.062], [1.75, 7.883, 22.342], [1.296, 2.791, 17.984], [8.442, 7.88, 23.869], [0.383, 7.884, 23.814], [6.998, 4.383, 22.342], [9.384, 6.07, 17.872], [0.272, 2.641, 19.745], [2.644, 4.303, 18.298], [4.502, 8.078, 19.579], [9.85, 0.976, 15.716], [4.816, 2.612, 13.778], [8.267, 4.197, 11.602], [1.298, 8.602, 14.763], [8.311, 8.026, 17.561], [3.011, 0.933, 17.742], [0.857, 2.899, 15.425], [8.071, 8.82, 9.343], [6.251, 8.485, 16.567], [7.562, 9.703, 18.58], [3.497, 7.854, 16.61], [10.07, 7.949, 13.311], [9.123, 3.302, 16.838], [0.851, 2.096, 11.459], [4.135, 6.658, 12.12], [5.076, 10.31, 10.975], [1.529, 6.12, 18.23], [3.918, 7.12, 14.142], [4.751, 5.958, 16.062]]}, "structure_after_r2SCAN": {"cell_angstrom": [10.5, 10.5, 29.0], "elements": "Si O Si O O Si Si O Si O O O O Si O Si O O O O Si O Si O O Si Si Si O O O O Si O O Si O O O Si O O O Si O Si O O O O O O O Si Si O O O O O O O Si Si Si O Si O O Si O O O Hf O O O Hf Hf O Hf O O O O O O O O O O Hf O O O Hf O O O Hf O O O O O Hf O O O Hf O Hf O Hf Hf O Hf O O O O O Hf Hf O Hf Hf O O O Hf O Hf Hf O O Hf O O O Hf O Hf Hf O O Sr O O Ce Sr Sr Ce O O O Sr O O Ce O O O Ce", "tags": "00001100011011111111101000011110101011010100110101001100111000000000110012211121221212212221111111212211222122122122121112221111221221122122211111111111111111111111", "positions_angstrom": [[4.75, 7.036, 8.477], [2.42, 5.132, 5.731], [0.911, 1.338, 5.996], [9.968, 1.146, 5.227], [2.16, 7.918, 11.918], [7.249, 5.53, 9.106], [4.015, 5.354, 6.108], [6.361, 6.863, 8.687], [9.177, 10.267, 5.66], [8.292, 6.253, 10.125], [8.982, 1.404, 11.838], [8.077, 5.046, 7.829], [2.436, 3.514, 13.16], [4.08, 0.811, 10.637], [6.424, 4.372, 9.827], [1.858, 9.207, 11.049], [2.278, 4.219, 10.49], [2.344, 0.877, 15.548], [4.4, 0.962, 9.059], [1.822, 8.901, 9.443], [1.357, 4.699, 9.245], [4.184, 5.686, 7.717], [5.815, 9.527, 12.406], [8.884, 2.545, 7.941], [4.571, 6.675, 5.32], [6.017, 2.934, 6.083], [1.333, 4.062, 6.324], [7.422, 0.92, 11.47], [9.951, 8.004, 9.291], [4.913, 11.136, 15.324], [3.733, 2.237, 11.309], [9.097, 10.41, 7.3], [9.405, 5.255, 10.968], [2.568, 8.235, 5.339], [6.916, 0.116, 12.907], [8.727, 3.839, 6.968], [2.852, -0.068, 11.064], [7.097, 0.972, 9.563], [7.56, 3.459, 5.879], [6.109, 10.684, 16.342], [10.188, 4.301, 6.331], [6.562, 2.343, 11.696], [1.618, 2.688, 5.49], [0.97, 7.788, 8.692], [1.516, 6.283, 8.874], [10.375, 0.928, 11.194], [4.386, 8.223, 7.416], [9.8, 1.668, 19.205], [6.209, 0.022, 7.335], [9.945, 0.626, 9.643], [0.701, 8.116, 7.158], [10.209, 9.089, 5.139], [10.3, 4.533, 9.751], [2.324, 3.032, 11.652], [6.171, 10.5, 5.705], [0.667, 1.459, 7.595], [4.463, 9.26, 13.246], [7.367, 3.155, 18.087], [4.158, 7.226, 9.923], [5.818, 1.536, 5.244], [7.659, 10.104, 5.13], [1.819, 3.884, 7.846], [4.148, 8.184, 5.794], [5.887, 1.155, 8.445], [1.2, 8.951, 5.853], [4.926, 4.071, 5.691], [9.696, 1.158, 8.185], [5.078, 9.391, 5.204], [5.644, 4.741, 12.295], [6.715, 3.937, 11.416], [1.77, 10.483, 5.865], [5.759, 2.565, 7.654], [5.33, 10.941, 17.82], [4.599, 3.21, 23.232], [0.598, 10.214, 21.644], [6.901, 5.045, 19.938], [4.292, 3.479, 18.783], [6.219, 10.15, 19.466], [7.265, 8.46, 22.129], [6.973, 6.547, 17.758], [4.601, 6.709, 23.231], [3.456, 1.461, 23.654], [9.736, 4.832, 19.578], [5.898, 8.459, 23.602], [6.214, 8.053, 11.846], [0.601, 6.712, 21.643], [5.849, 10.213, 21.645], [4.333, 6.365, 18.37], [0.646, 4.96, 23.598], [8.375, 3.21, 21.84], [8.377, 6.711, 21.838], [0.601, 10.291, 15.902], [7.178, 8.381, 19.979], [10.004, 10.39, 17.584], [1.836, 4.945, 19.984], [5.935, 6.888, 19.5], [9.91, 8.517, 19.416], [1.878, 9.876, 17.845], [8.705, 4.961, 23.651], [0.352, 6.711, 19.432], [5.846, 3.212, 21.645], [3.457, 8.461, 23.653], [10.219, 6.037, 12.033], [1.864, 8.423, 20.002], [0.596, 3.209, 21.641], [9.85, 3.209, 23.228], [3.454, 4.961, 23.656], [7.304, 1.229, 16.07], [5.896, 4.959, 23.601], [9.853, 10.21, 23.232], [6.736, 1.475, 20.117], [9.85, 6.709, 23.229], [0.649, 1.462, 23.601], [8.458, 4.953, 18.026], [2.014, 4.961, 22.128], [3.127, 10.211, 21.841], [3.059, 8.232, 18.308], [5.849, 6.71, 21.644], [3.489, 4.724, 16.204], [9.662, 8.812, 15.545], [6.257, 4.887, 15.388], [8.707, 1.462, 23.656], [4.601, 10.211, 23.23], [7.264, 1.461, 22.13], [1.775, 1.444, 19.964], [0.472, 10.238, 19.402], [8.816, 1.722, 17.234], [8.097, 9.777, 11.037], [3.124, 3.211, 21.843], [3.128, 6.71, 21.842], [6.058, 3.232, 19.529], [5.897, 1.462, 23.603], [2.013, 1.46, 22.126], [3.461, 9.698, 14.93], [0.455, 9.935, 11.63], [8.376, 10.211, 21.848], [2.015, 8.46, 22.127], [1.597, 3.329, 17.809], [8.707, 8.458, 23.655], [0.648, 8.462, 23.6], [7.263, 4.96, 22.127], [9.629, 6.583, 17.733], [0.543, 3.167, 19.549], [2.924, 4.847, 18.102], [4.73, 8.661, 19.356], [10.102, 1.458, 15.597], [4.93, 3.151, 14.194], [8.318, 4.215, 11.593], [1.629, 9.13, 14.532], [8.537, 8.545, 17.345], [3.201, 1.472, 17.773], [1.08, 3.327, 15.297], [8.048, 8.705, 9.484], [6.544, 9.108, 16.223], [7.773, 10.375, 18.309], [3.781, 8.41, 16.41], [10.45, 7.958, 13.344], [9.509, 3.703, 16.92], [1.01, 2.06, 11.36], [4.281, 6.806, 12.102], [5.372, 10.463, 11.108], [1.791, 6.661, 17.987], [4.14, 6.691, 14.059], [5.196, 6.346, 16.009]]}, "run_times": ["melt and quench of 2 cells with the learned potential PET-MAD, 64 runs (164 atoms): 2,319 to 6,924 s each on 4 vCPUs (AMD EPYC, Intel Xeon).", "r²SCAN relaxation, 128 runs (164 atoms): 512 to 8,379 s each on 16 vCPUs (AMD EPYC, Intel Xeon).", "HSE06 single point, 4 runs (164 atoms): 915 to 1,430 s each on 16 vCPUs (Intel Xeon)."]}